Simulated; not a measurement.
{"formula": "CsHg5Cl11", "space_group": "C2/m", "property": "band gap under pressure", "method": {"name": "r²SCAN+rVV10, from cells of slightly less and more volume with the shape and atoms relaxed, at 0 K", "program": "dft", "known_error": "In our tests of r²SCAN on nine mostly stiff crystals without moments, the gap's dE/d ln V was on average 1.0 eV from the measured one and its dE/dP 7 meV per GPa, though a soft crystal's error per GPa can be many times that."}, "notes": ["Its molecules, chains or layers are only weakly bound to one another, so the modulus, and any slope per GPa, is rough.", "The slopes leave out spin–orbit coupling, which can change them.", "The remaining notes are on the crystal's structure and ground state.", "The gap of a halide in r²SCAN+rVV10 is typically 25 to 35% too narrow, by our tests."], "caution": "Some of these results are doubtful; see the notes after them.", "structure": {"cell": {"a": 11.666, "b": 13.979, "c": 6.624, "beta": 119.34}, "sites": [["Cs", "2a", 0, 0, 0], ["Hg", "2b", 0, 0.5, 0], ["Hg", "8j", 0.186, 0.1706, 0.6863], ["Cl", "2c", 0, 0, 0.5], ["Cl", "4i", 0.3476, 0, 0.6072], ["Cl", "8j", 0.0768, 0.2247, 0.3022], ["Cl", "8j", 0.204, 0.3757, 0.9256]], "relaxed_in": "r²SCAN+rVV10", "starting_structure": "a measured one from the Crystallography Open Database"}, "values": {"gap_slope_with_pressure_meV_per_GPa": -73.2, "gap_slope_with_log_volume_eV": 1.16, "least_direct_gap_slope_with_log_volume_eV": null, "hydrostatic_bulk_modulus_GPa": 15.9}, "ground_state": {"method": "r²SCAN+rVV10", "program": "dft", "energy_above_hull_meV_per_atom": 0, "band_gap_eV": 3.05, "band_gap_with_spin_orbit_eV": 3.02, "magnetic_order": "none"}, "notes_on_the_results": {"notes": ["With 2% less and more volume (steps of 0.02 in ln V), and the shape and atoms relaxed, the pressure changes by +0.34 and −0.29 GPa, which is a bulk modulus of 15.9 GPa. Each 1% of volume changes a by 0.29%, b by 0.40% and c by 0.33%, and the angles too.", "The r²SCAN+rVV10 gap changes by −25 meV when squeezed and by +22 meV when stretched, so dE/d ln V is 1.16 eV and dE/dP is −73.2 meV per GPa.", "The least direct gap changes by −16 meV when squeezed and by +7 meV when stretched. Those make no single slope. The squeezed side alone gives a dE/d ln V of 0.79 eV and the stretched side 0.36, and neither counts as a result."]}, "run_times": {"this_property": ["r²SCAN+rVV10 relaxation in a fixed cell, 9 runs (17 atoms, 90 k-points): from 13 s (1 step) to 31 s (4 steps) on 16 vCPUs (AMD EPYC), summing to 3.0 min.", "r²SCAN+rVV10 single point with band energies, 3 runs (17 atoms, 24 k-points, bands at 51 k-points): 11 to 15 s each on 16 vCPUs (AMD EPYC), summing to 38 s.", "Together these used 58 vCPU-minutes."]}}